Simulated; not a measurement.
{"formula": "Sr2Mg3H10", "space_group": "C2/m", "property": "spin–orbit splittings at the band edges", "method": {"name": "r²SCAN with spin–orbit coupling", "program": "dft", "known_error": "In our tests on 11 semiconductors with no atom heavier than tellurium, r²SCAN's split-off energies were typically 5% under the measured ones (in Carrier and Wei, arXiv:cond-mat/0403409), while its gaps are usually too narrow, and its spin splittings have had only one test against measurement (Sakano et al., arXiv:1205.3005)."}, "notes": ["The bands, and so the gap, were made self-consistent with spin–orbit coupling, with no atom moved.", "The crystal has an inversion, which with time reversal keeps every level twofold, so no band's spins are split.", "Coordinates of k are in the reciprocal axes of the conventional cell.", "The remaining notes are on the crystal's structure and ground state.", "The gap in r²SCAN is typically 20 to 30% too narrow, by our tests."], "structure": {"cell": {"a": 17.508, "b": 5.68, "c": 7.419, "beta": 111.31}, "sites": [["Sr", "4i", 0.1161, 0, 0.7211], ["Sr", "4i", 0.2196, 0, 0.3145], ["Mg", "4g", 0, 0.2428, 0], ["Mg", "4i", 0.3251, 0, 0.9805], ["Mg", "4i", 0.4247, 0, 0.5515], ["H", "4e", 0.25, 0.25, 0], ["H", "4h", 0, 0.2695, 0.5], ["H", "4i", 0.0157, 0, 0.1886], ["H", "4i", 0.262, 0, 0.7124], ["H", "4i", 0.3645, 0, 0.2574], ["H", "4i", 0.4791, 0, 0.8224], ["H", "8j", 0.1134, 0.2291, 0.0277], ["H", "8j", 0.1534, 0.2561, 0.4825]], "relaxed_in": "r²SCAN", "starting_structure": "a calculated one from the Materials Project"}, "values": {"r²SCAN_gap_without_the_coupling_eV": 3.44, "r²SCAN_gap_with_the_coupling_eV": 3.44, "valence_top_at": "near k = (0.96, 0.29, 0)", "conduction_bottom_at": "zone-boundary point k = (0, 0, 0.5)", "valence_spin_splitting_meV": 0, "valence_spin_splitting_coefficient_α_eV_Å": 0, "conduction_spin_splitting_meV": 0, "conduction_spin_splitting_coefficient_α_eV_Å": 0}, "ground_state": {"method": "r²SCAN", "program": "dft", "energy_above_hull_meV_per_atom": 1, "magnetic_order": "none"}, "notes_on_the_results": {"notes": ["Without the coupling, neither edge is a threefold level that lies clear of the other bands, so no split-off energy is given."]}, "run_times": {"this_property": ["r²SCAN+SOC single point with band energies (30 atoms, 36 k-points, with a search for the band edges over many further k-points): 16 s on 16 vCPUs (AMD EPYC)."]}}